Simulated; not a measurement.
{"formula": "LiHfCoSn", "space_group": "F-43m", "property": "effective masses", "method": {"name": "r²SCAN without spin–orbit coupling or phonons, as the bare bands' conductivity masses, averaged over each edge's carriers at 300 K", "program": "The DFT code and BoltzTraP2 26.3.1", "known_error": "We have no test on the edges of a gap that may lie between d levels, whose masses depend strongly on the functional."}, "notes": ["The distance to the next band is the least at one k-point, among the states within 0.1 eV of the edge.", "Spin–orbit coupling splits a degenerate valence top, and in our tests on nine cubic crystals made the holes' density-of-states mass 1.8 times lighter.", "Coordinates of k are in the reciprocal axes of the conventional cell.", "The remaining notes are on the crystal's structure and ground state.", "r²SCAN puts the magnetic metals Cr, Fe and Co too low in energy beside many of their compounds, so one that has been made can seem unstable, most of all where that element is among its competing phases.", "In an intermetallic compound, boride, carbide or silicide of a transition metal, the gap in r²SCAN can be too wide as well as too narrow."], "caution": "Some of these results are doubtful; see the notes after them.", "values": {"electron_mass_mₑ": 1.9, "electron_density_of_states_mass_mₑ": 6.7, "effective_density_of_conduction_states_at_300_K_per_cm3": 4.4e+20, "conduction_bottom_at": "X", "distance_to_the_next_conduction_band_eV": 1.08, "hole_mass_mₑ": 1.3, "hole_density_of_states_mass_mₑ": 5.3, "effective_density_of_valence_states_at_300_K_per_cm3": 3e+20, "valence_top_at": "L", "distance_to_the_next_valence_band_eV": 0.0}, "structure": {"cell": {"a": 6.223}, "sites": [["Li", "4a", 0, 0, 0], ["Hf", "4c", 0.25, 0.25, 0.25], ["Co", "4b", 0.5, 0.5, 0.5], ["Sn", "4d", 0.75, 0.75, 0.75]], "relaxed_in": "r²SCAN", "starting_structure": "a calculated one from the Open Quantum Materials Database"}, "ground_state": {"method": "r²SCAN", "program": "dft", "energy_above_hull_meV_per_atom": 16, "magnetic_order": "none"}, "notes_on_the_results": {"notes": ["Two bands meet at the valence top, to within 5 meV.", "HSE06 puts the conduction bottom near k = (0.67, 0, 0), so the electrons' masses may differ from these."]}, "run_times": {"this_property": ["r²SCAN single point with band energies, 6 runs (4 atoms, 5×5×5 k-mesh): from 3 s (bands at 11 k-points) to 11 s (bands at 320 k-points) on 4 vCPUs (AMD EPYC), summing to 42 s.", "BoltzTraP2, band interpolation and Boltzmann transport (4 atoms, 4 bands, 511 irreducible k-points): 40 s on 4 vCPUs (AMD EPYC).", "Together these used 5.5 vCPU-minutes."]}}